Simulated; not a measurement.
{"material": "monolayer WSSe (S side down) on NiSi₂(111)", "family": "contacts to monolayer semiconductors", "design": {"channel": "S-down-WSSe", "contact": "NiSi2", "face": null}, "system": "monolayer WSSe (S side down) on NiSi₂(111)", "channel": "WSSe (S side down)", "contact": "NiSi₂", "contact_structure": "fluorite", "contact_face": "(111)", "method": "One unstrained sheet on a slab of the contact, relaxed in r²SCAN+rVV10 by our DFT code, with 0.1 eV of Gaussian smearing, from a structure that the learned potential PET-MAD had chosen and relaxed. The free sheet's HSE06 band edges, with spin–orbit shifts from r²SCAN in VASP, are placed by the electrostatic potential at the sheet's innermost atoms. The values are the cells' weighted mean.", "check_against_measurements": {"summary": "Against published spectra of 18 monolayers on clean conductors (such as those of Bruix et al.), hole barriers were 0.20 eV off (root mean square, and 0.64 at worst), and the change from one channel to another 0.13 eV off, while three monolayer transistors' electron barriers (Xing et al. and Liu et al.) were 0.16 to 0.63 eV under the calculated ones. The change from one contact to another is much less sure: in those spectra it was 0.23 eV off, no better than predicting no change (0.20), and in devices, mostly of thicker flakes that were calculated as one sheet, it was 0.34 eV off against 0.42, a gain that rests on one laboratory's series, with only 5 of 14 large calculated changes measured at half their size or more. One more measured contact gave no result, as its relaxation didn't settle. A later comparison, with one spectrum each of MoSSe, WSSe, PtTe₂, phosphorene, arsenene and PbI₂ (such as that of Sakano et al.), was worse: their hole barriers were 0.38 eV off (0.73 for phosphorene), and a change of channel 0.41 eV, against 0.73 for predicting none. Beyond those, only the dichalcogenides of Mo and W, PtSe₂, InSe and GaSe were compared. The other properties, the metallic compounds and most of the other contacts weren't.", "properties": {"electron barrier": {"bar": "missed, with an error of 0.23 eV in a change of contact in spectra, against 0.20 for predicting no change, though it met the bar in devices and, over all the spectra, for a change of channel", "least_change_taken_as_resolved": "0.45 eV"}, "hole barrier": {"bar": "missed, with an error of 0.23 eV in a change of contact in spectra, against 0.20 for predicting no change, though it met the bar in devices and, over all the spectra, for a change of channel", "least_change_taken_as_resolved": "0.45 eV"}}, "failed": {"a barrier's change between two contacts, against spectra": "an error in a change of 0.23 eV, against a bar of 0.40 and 0.20 for predicting no change, though it beat that against devices"}}, "limits": "This is an ideal, clean and static contact to an undoped sheet, unlike a metal that is evaporated straight onto one. The free sheet's edges are moved rigidly, which leaves out the contact's screening of the gap and the mixing of their states. Barriers read from transistors can be far lower. Only pure Fe, Co and Ni have spin, and no charge density wave is looked for, though a contact's free top layer can relax into one. The sheet can shift one thin slab's work function by up to about 0.3 eV.", "notes": ["its edges are moved with the potential at its middle, so once carriers enter a band that lies on one side, the barriers can be off by about 0.3 eV"], "definitions": "The electron barrier is the sheet's conduction edge less the Fermi level, and the hole barrier the Fermi level less its valence edge. The spacing is between the two facing planes of atoms. The work of separation parts the two without letting either relax.", "free_sheet": {"structure": "Janus 2H", "lattice_A": [3.233, 3.233], "ionisation_energy_eV": 5.964, "electron_affinity_eV": 4.034}, "values": {"electron_barrier_eV": 0.482, "hole_barrier_eV": 1.448, "work_function_of_slab_underside_eV": 4.548, "vacuum_level_change_on_adding_sheet_eV": -0.732, "rigid_work_of_separation_J_per_m2": 0.36, "spacing_between_outer_planes_A": 3.13}, "cells": [{"contact_thickness": "9 planes", "contact_strains": [-0.0179, -0.0179], "area_A2": 36.21, "weight": 0.5, "values": {"electron_barrier_eV": 0.48, "hole_barrier_eV": 1.45, "work_function_of_slab_underside_eV": 4.533, "vacuum_level_change_on_adding_sheet_eV": -0.72, "rigid_work_of_separation_J_per_m2": 0.362, "spacing_between_outer_planes_A": 3.121}, "largest_force_eV_per_A": 0.035, "structure_from_learned_potential": {"cell_A": [[6.466, 0.0, 0.0], [-3.233, 5.6, 0.0], [0.0, 0.0, 28.006]], "symbols": ["W", "S", "Se", "W", "S", "Se", "W", "S", "Se", "W", "S", "Se", "Si", "Si", "Si", "Ni", "Ni", "Ni", "Si", "Si", "Si", "Si", "Si", "Si", "Ni", "Ni", "Ni", "Si", "Si", "Si", "Si", "Si", "Si", "Ni", "Ni", "Ni", "Si", "Si", "Si"], "positions_A": [[3.817, 0.934, 19.306], [3.811, 2.794, 17.774], [3.813, 2.801, 21.006], [2.197, 3.734, 19.3], [2.206, 5.599, 17.773], [2.198, 5.599, 21.006], [7.045, 0.936, 19.307], [7.045, 2.806, 17.774], [7.049, 2.8, 21.006], [5.43, 3.73, 19.307], [5.432, 5.599, 17.792], [5.431, 5.6, 21.005], [-0.015, -0.002, 14.824], [3.245, 1.885, 14.82], [0.017, 3.718, 14.821], [2.16, 3.732, 14.015], [-1.074, 5.598, 14.05], [-1.073, 1.865, 14.02], [1.083, 1.861, 13.275], [-2.149, 3.736, 13.276], [1.076, 5.599, 13.277], [2.155, 3.733, 11.72], [2.155, 0.0, 11.72], [-1.078, 1.867, 11.72], [1.078, 1.867, 10.912], [-2.155, 3.733, 10.912], [1.078, 5.6, 10.912], [0.0, 0.0, 10.098], [3.233, 1.867, 10.098], [0.0, 3.733, 10.098], [1.078, 1.867, 8.545], [4.311, 3.733, 8.545], [4.311, 0.0, 8.545], [0.0, 0.0, 7.784], [3.233, 1.867, 7.784], [0.0, 3.733, 7.784], [2.155, 3.733, 7.0], [2.155, 0.0, 7.0], [-1.078, 1.867, 7.0]]}, "structure_after_dft": {"cell_A": [[6.466, 0.0, 0.0], [-3.233, 5.6, 0.0], [0.0, 0.0, 28.006]], "symbols": ["W", "S", "Se", "W", "S", "Se", "W", "S", "Se", "W", "S", "Se", "Si", "Si", "Si", "Ni", "Ni", "Ni", "Si", "Si", "Si", "Si", "Si", "Si", "Ni", "Ni", "Ni", "Si", "Si", "Si", "Si", "Si", "Si", "Ni", "Ni", "Ni", "Si", "Si", "Si"], "positions_A": [[3.814, 0.938, 19.369], [3.818, 2.805, 17.833], [3.816, 2.803, 21.066], [2.199, 3.733, 19.364], [2.195, 5.6, 17.834], [2.197, 5.599, 21.066], [7.047, 0.93, 19.369], [7.051, 2.796, 17.833], [7.052, 2.798, 21.066], [5.437, 3.733, 19.369], [5.433, 5.6, 17.842], [5.433, 5.6, 21.068], [-0.006, -0.0, 14.713], [3.236, 1.873, 14.715], [0.004, 3.728, 14.715], [2.156, 3.734, 13.964], [-1.078, 5.6, 13.97], [-1.077, 1.867, 13.964], [1.078, 1.867, 13.233], [-2.155, 3.733, 13.233], [1.078, 5.6, 13.233], [2.155, 3.733, 11.688], [2.155, 0.0, 11.688], [-1.078, 1.867, 11.688], [1.078, 1.867, 10.87], [-2.155, 3.733, 10.87], [1.078, 5.6, 10.87], [0.0, 0.0, 10.061], [3.233, 1.867, 10.061], [0.0, 3.733, 10.061], [1.078, 1.867, 8.518], [4.311, 3.733, 8.518], [4.311, 0.0, 8.518], [0.0, 0.0, 7.778], [3.233, 1.867, 7.778], [0.0, 3.733, 7.778], [2.155, 3.733, 7.046], [2.155, 0.0, 7.046], [-1.078, 1.867, 7.046]]}}, {"contact_thickness": "12 planes", "contact_strains": [-0.0179, -0.0179], "area_A2": 36.21, "weight": 0.5, "values": {"electron_barrier_eV": 0.485, "hole_barrier_eV": 1.445, "work_function_of_slab_underside_eV": 4.563, "vacuum_level_change_on_adding_sheet_eV": -0.745, "rigid_work_of_separation_J_per_m2": 0.358, "spacing_between_outer_planes_A": 3.139}, "largest_force_eV_per_A": 0.018, "structure_from_learned_potential": {"cell_A": [[6.466, 0.0, 0.0], [-3.233, 5.6, 0.0], [0.0, 0.0, 31.154]], "symbols": ["W", "S", "Se", "W", "S", "Se", "W", "S", "Se", "W", "S", "Se", "Si", "Si", "Si", "Ni", "Ni", "Ni", "Si", "Si", "Si", "Si", "Si", "Si", "Ni", "Ni", "Ni", "Si", "Si", "Si", "Si", "Si", "Si", "Ni", "Ni", "Ni", "Si", "Si", "Si", "Si", "Si", "Si", "Ni", "Ni", "Ni", "Si", "Si", "Si"], "positions_A": [[0.566, 2.804, 22.454], [0.56, 4.664, 20.923], [0.562, 4.67, 24.154], [-1.054, 5.603, 22.448], [-1.046, 7.468, 20.92], [-1.054, 7.468, 24.154], [3.794, 2.805, 22.455], [3.794, 4.675, 20.922], [3.798, 4.67, 24.154], [2.178, 5.6, 22.455], [2.181, 7.468, 20.94], [2.179, 7.47, 24.153], [0.016, -0.015, 17.963], [3.218, 1.864, 17.967], [0.011, 3.75, 17.96], [2.159, 3.731, 17.157], [-1.075, 5.598, 17.152], [-1.076, 1.864, 17.186], [1.076, 1.865, 16.418], [-2.151, 3.727, 16.417], [1.083, 5.602, 16.417], [2.155, 3.733, 14.868], [2.155, 0.0, 14.868], [-1.078, 1.867, 14.868], [1.078, 1.867, 14.041], [-2.155, 3.733, 14.041], [1.078, 5.6, 14.041], [0.0, 0.0, 13.25], [3.233, 1.867, 13.25], [0.0, 3.733, 13.25], [1.078, 1.867, 11.713], [4.311, 3.733, 11.713], [4.311, 0.0, 11.713], [0.0, 0.0, 10.925], [3.233, 1.867, 10.925], [0.0, 3.733, 10.925], [2.155, 3.733, 10.093], [2.155, 0.0, 10.093], [-1.078, 1.867, 10.093], [6.466, 0.0, 8.547], [3.233, 1.867, 8.547], [0.0, 3.733, 8.547], [2.155, 3.733, 7.79], [2.155, 0.0, 7.79], [-1.078, 1.867, 7.79], [1.078, 1.867, 7.0], [4.311, 3.733, 7.0], [4.311, 0.0, 7.0]]}, "structure_after_dft": {"cell_A": [[6.466, 0.0, 0.0], [-3.233, 5.6, 0.0], [0.0, 0.0, 31.154]], "symbols": ["W", "S", "Se", "W", "S", "Se", "W", "S", "Se", "W", "S", "Se", "Si", "Si", "Si", "Ni", "Ni", "Ni", "Si", "Si", "Si", "Si", "Si", "Si", "Ni", "Ni", "Ni", "Si", "Si", "Si", "Si", "Si", "Si", "Ni", "Ni", "Ni", "Si", "Si", "Si", "Si", "Si", "Si", "Ni", "Ni", "Ni", "Si", "Si", "Si"], "positions_A": [[0.563, 2.807, 22.528], [0.568, 4.674, 20.992], [0.566, 4.673, 24.224], [-1.052, 5.603, 22.523], [-1.058, 7.47, 20.993], [-1.055, 7.468, 24.225], [3.795, 2.799, 22.528], [3.8, 4.664, 20.992], [3.8, 4.667, 24.224], [2.186, 5.602, 22.528], [2.181, 7.469, 21.0], [2.181, 7.469, 24.226], [0.002, -0.005, 17.856], [3.226, 1.866, 17.854], [0.002, 3.738, 17.856], [2.155, 3.733, 17.109], [-1.078, 5.6, 17.11], [-1.078, 1.866, 17.117], [1.076, 1.866, 16.386], [-2.156, 3.732, 16.386], [1.078, 5.6, 16.386], [2.155, 3.733, 14.84], [2.155, 0.0, 14.84], [-1.078, 1.867, 14.84], [1.078, 1.867, 14.014], [-2.155, 3.733, 14.014], [1.078, 5.6, 14.014], [0.0, 0.0, 13.205], [3.233, 1.867, 13.205], [0.0, 3.733, 13.205], [1.078, 1.867, 11.696], [4.311, 3.733, 11.696], [4.311, 0.0, 11.696], [0.0, 0.0, 10.882], [3.233, 1.867, 10.882], [0.0, 3.733, 10.882], [2.155, 3.733, 10.063], [2.155, 0.0, 10.063], [-1.078, 1.867, 10.063], [6.466, 0.0, 8.518], [3.233, 1.867, 8.518], [0.0, 3.733, 8.518], [2.155, 3.733, 7.788], [2.155, 0.0, 7.788], [-1.078, 1.867, 7.788], [1.078, 1.867, 7.056], [4.311, 3.733, 7.056], [4.311, 0.0, 7.056]]}}], "notes_on_the_results": {"notes": ["the sheet is polar, so its ionisation energy and affinity are those of the side that faces the contact; on the free sheet's far side the vacuum level differs from that side's by −0.71 eV, in r²SCAN"]}, "run_times": ["starting structure from the learned potential PET-MAD, 2 runs (39 to 48 atoms): 40 to 44 s each on 16 vCPUs (AMD EPYC).", "r²SCAN+rVV10 relaxation in our DFT code, 2 runs (39 to 48 atoms): 96 to 272 s each on 16 vCPUs (AMD EPYC, Intel Xeon).", "r²SCAN+rVV10 single point in our DFT code, 2 runs (39 to 48 atoms): 132 to 160 s each on 16 vCPUs (AMD EPYC).", "r²SCAN+rVV10 single points on the whole and its two parts in our DFT code, 2 runs (39 to 48 atoms): 99 to 136 s each on 16 vCPUs (AMD EPYC, Intel Xeon)."]}